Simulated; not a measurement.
{"formula": "C17H15N3O4S", "space_group": "P-1", "property": "Bader charges", "method": {"name": "r²SCAN+rVV10, with Bader's analysis of the density", "program": "our DFT code", "known_error": "In our tests on over 100 crystals, our DFT code's and VASP's mean charges of an element differed by 0.01 e in the median, and by about 0.3 e at most, in perchlorates, where our DFT code's match a calculation with all the electrons."}, "notes": ["Sites are numbered by element in the order of the structure's list, and are given only where an element's atoms differ by 0.05 e or more.", "A Bader charge is not an oxidation state: in a salt it's usually smaller, and in an alloy it also counts how the atoms share the space.", "Our own script averages the atoms' charges, and gives any maximum of the density on a bond between two like atoms of a non-metal or metalloid to those atoms.", "The remaining notes are on the crystal's structure and ground state.", "In a crystal of molecules, the gap in r²SCAN+rVV10 was typically 35 to 45% narrower than by G₀W₀ in our tests."], "values": {"mean_charges_e": {"C": 0.11, "H": 0.07, "O": -0.93, "N": -0.75, "S": 3.07}, "charges_of_unlike_sites_e": {"C1": 0.0, "C2": -0.01, "C3": 1.0, "C4": -0.01, "C5": 0.35, "C6": 0.0, "C7": 0.49, "C8": -0.02, "C9": 0.03, "C10": -0.22, "C11": 0.02, "C12": 0.02, "C13": 0.24, "C14": 0.0, "C15": 0.01, "C16": -0.01, "C17": 0.0, "H1": 0.07, "H2": 0.08, "H3": 0.06, "H4": 0.02, "H5": 0.07, "H6": 0.02, "H7": 0.06, "H8": 0.03, "H9": 0.11, "H10": 0.04, "H11": 0.07, "H12": 0.12, "H13": 0.11, "H14": 0.1, "H15": 0.07, "O1": -1.37, "O2": -1.37, "O3": -0.5, "O4": -0.49, "N1": -1.38, "N2": -1.23, "N3": 0.36}, "mean_basin_volumes_Å3": {"C": 10.2, "H": 6.3, "O": 16.8, "N": 11.7, "S": 5.9}}, "structure": {"cell": {"a": 7.159, "b": 9.186, "c": 12.96, "alpha": 67.66, "beta": 85.75, "gamma": 73.79}, "sites": [["C", "2i", 0.0143, 0.2734, 0.2995], ["C", "2i", 0.0929, 0.1124, 0.3527], ["C", "2i", 0.0783, 0.6198, 0.643], ["C", "2i", 0.185, 0, 0.2951], ["C", "2i", 0.2084, 0.3857, 0.6145], ["C", "2i", 0.2077, 0.7996, 0.9095], ["C", "2i", 0.2216, 0.5253, 0.5205], ["C", "2i", 0.2678, 0.3507, 0.9862], ["C", "2i", 0.2791, 0.2278, 0.6157], ["C", "2i", 0.2791, 0.288, 0.9029], ["C", "2i", 0.3124, 0.5082, 0.4256], ["C", "2i", 0.3692, 0.2118, 0.521], ["C", "2i", 0.3862, 0.3494, 0.4293], ["C", "2i", 0.3794, 0.8345, 0.058], ["C", "2i", 0.3865, 0.7719, 0.9745], ["C", "2i", 0.4346, 0.3198, 0.0474], ["C", "2i", 0.4548, 0.1936, 0.8809], ["H", "2i", 0.0911, 0.0599, 0.4432], ["H", "2i", 0.0224, 0.3278, 0.2099], ["H", "2i", 0.1035, 0.9101, 0.3084], ["H", "2i", 0.0794, 0.872, 0.9357], ["H", "2i", 0.1303, 0.4222, 1.0033], ["H", "2i", 0.1931, 0.0658, 0.2056], ["H", "2i", 0.2243, 0.8611, 0.8202], ["H", "2i", 0.185, 0.682, 0.9205], ["H", "2i", 0.2649, 0.121, 0.686], ["H", "2i", 0.3314, 0.9297, 0.3307], ["H", "2i", 0.2413, 0.9056, 0.0756], ["H", "2i", 0.3274, 0.6122, 0.3528], ["H", "2i", 0.4274, 0.0916, 0.5186], ["H", "2i", 0.427, 0.3693, 0.1118], ["H", "2i", 0.4622, 0.1426, 0.8173], ["O", "2i", 0.0534, 0.183, 0.8153], ["O", "2i", 0.0922, 0.57, 0.1395], ["O", "2i", 0.4582, 0.8161, 0.6654], ["O", "2i", 0.4779, 0.5575, 0.7422], ["N", "2i", 0.1145, 0.4475, 0.6928], ["N", "2i", 0.1403, 0.6659, 0.541], ["N", "2i", 0.49, 0.3236, 0.3341], ["S", "2i", 0.0689, 0.3296, 0.8248]], "relaxed_in": "r²SCAN+rVV10", "starting_structure": "a measured one from the Crystallography Open Database"}, "ground_state": {"method": "r²SCAN+rVV10", "program": "our DFT code", "energy_above_hull_meV_per_atom": 319, "magnetic_order": "none"}, "notes_on_the_results": {"notes": ["The remaining notes are on the crystal's structure and ground state.", "Its volume ends 9% smaller than in the measured structure from which it began. The calculation leaves out thermal and zero-point expansion."]}, "run_times": {"this_property": ["Our DFT code, r²SCAN+rVV10 single point with Bader charges (80 atoms, 64 k-points): 67 s on 16 vCPUs (Intel Xeon)."]}}